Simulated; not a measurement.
{"formula": "Cu3AsS4", "space_group": "Pmn2_1", "property": "point defect", "of": {"defect": "interstitial S"}, "method": {"name": "DD-RSH-CAM supercell at one k-point, with the atoms held where r²SCAN left them after a search in PBEsol, and corrected for its size", "program": "VASP 6.6.1, with our DFT code for the band gap and the permittivities, and pydefect 0.10.1 for the correction", "known_error": "This sort of defect wasn't checked systematically, but donors' levels deeper than 0.1 eV were 0.4 eV from measured ones on average, and anion vacancies' 0.2 eV."}, "notes": ["Those differ slightly, which adds to the error of any difference between the runs, and can by itself fail a check.", "Charges from 0 to −2 were calculated, in a supercell of 64 atoms whose images lie 11.5 Å apart. There, at one mean-value k-point, away from Γ, VASP relaxed nine defect structures with PBEsol, and then, with r²SCAN, the best at each charge that the defect held. A relaxation stops, often at its first step in the second functional, once it is predicted to gain under 4 meV more in the first or 8 meV in the second, and that gain is counted. One that runs out of steps may have up to 50 meV left. The size correction (after Kumagai and Oba) uses a static permittivity of 13.2 to 14.4 by axis, from our DFT code's perturbation theory with r²SCAN. That functional gives this crystal a direct gap of only 0.16 eV, so the permittivity is a rough one, from a coarse k-mesh that avoids the points of high symmetry.", "Only its likeliest places were calculated, so a lower one may have been missed. Only the nearest neighbours are listed, so longer bonds may be left out.", "The remaining notes are on the crystal's structure and ground state.", "r²SCAN puts Cu's and Ag's filled d levels too high, so such a compound's gap is typically 0.6 to 1.1 eV too narrow, and can close."], "caution": "Some of these results are doubtful; see the notes after them.", "structure": {"cell": {"a": 7.373, "b": 6.407, "c": 6.127}, "sites": [["Cu", "2a", 0, 0.1595, 0], ["Cu", "4b", 0.2494, 0.3285, 0.5047], ["As", "2a", 0, 0.83, 0.498], ["S", "2a", 0, 0.1575, 0.3719], ["S", "2a", 0, 0.8268, 0.8646], ["S", "4b", 0.2489, 0.6626, 0.3747]], "relaxed_in": "r²SCAN", "starting_structure": "a measured one from the Crystallography Open Database"}, "values": {"host_band_gap_eV": 1.13, "stable_charges": [0], "further_charges_may_be_stable": true, "transition_levels": []}, "ground_state": {"method": "r²SCAN", "program": "our DFT code", "energy_above_hull_meV_per_atom": 24, "magnetic_order": "none"}, "notes_on_the_results": {"notes": ["VASP then ran DD-RSH-CAM on two of the defect's structures and on the perfect cell, with the atoms held. Those are the states that were stable in r²SCAN or might become so, and the hybrid hasn't tested any other charge. The valence-band top is the perfect cell's highest level, moved by r²SCAN's step from its k-point to the true top, and the gap of 1.1 eV is DD-RSH-CAM's by our DFT code. DD-RSH-CAM's share of exact exchange falls from 100% at short range to 7% at long range, which is the inverse of the crystal's electronic permittivity, and is half way between at 0.4 Å. In our tests DD-RSH-CAM gives Cu₂O its measured gap, but makes those of CuCl, CuBr and CuI 0.5 to 0.8 eV too wide.", "The defect is neutral at every Fermi level, with no level found in the gap. No positive state was found to be stable in the gap. No negative state was found to be stable in the gap.", "Counting from the valence-band top, the study from r²SCAN's energies, in HSE06's gap of 0.9 eV, has no level in the gap.", "At a charge of 0, it has 1 S at 2.02 Å and 1 As at 2.21 Å, and one S atom has moved 0.9 Å away from it.", "At a charge of 0, DD-RSH-CAM leaves a force of 0.7 eV/Å, net of any in the perfect cell, on an atom, so that state might gain up to some tenths of an eV by relaxing.", "No run was made at a positive charge, since the search stops where PBEsol shows no level of the defect's own for more holes, so such a state isn't ruled out.", "Another form of this crystal is 2 meV per atom lower, so this one may be unstable to a distortion that this supercell can't hold."]}, "run_times": {"this_property": ["Our DFT code, r²SCAN DFPT permittivity and Born charges with their ground state (16 atoms, 150 k-points, 891-point k-mesh for the density and further k-points of its own for the field's response): 5.5 min on 16 vCPUs (Intel Xeon).", "Our DFT code, RPA@r²SCAN dielectric matrix at one q-point with its ground state (16 atoms, 2 k-points, 1,207 empty bands, 150 eV screening cutoff): 19 s on 16 vCPUs (AMD EPYC).", "Our DFT code, DD-RSH-CAM single point (16 atoms, 54 k-points): 98 s on 16 vCPUs (AMD EPYC).", "Our DFT code, DD-RSH-CAM's screened stand-in single point with band energies (16 atoms, 54 k-points, bands at 2 k-points): 2.4 min on 16 vCPUs (AMD EPYC).", "Our DFT code, r²SCAN single point (16 atoms, 36 k-points): 14 s on 4 vCPUs (AMD EPYC).", "Our DFT code, HSE06 single point with band energies, 2 runs (16 atoms, 54 k-points): 2.5 min (bands at 2 k-points) and 2.8 min (bands at 4 k-points) on 16 vCPUs (AMD EPYC).", "Our DFT code, HSE06 single point (16 atoms, 54 k-points): 87 s on 16 vCPUs (AMD EPYC).", "Our DFT code, r²SCAN single point with band energies (16 atoms, 64 k-points, bands at 4 k-points): 14 s on 4 vCPUs (AMD EPYC).", "Our DFT code, r²SCAN DFPT permittivity and Born charges with their ground state (16 atoms, 36 k-points): 4.2 min on 16 vCPUs (AMD EPYC).", "Our DFT code, r²SCAN DFPT Γ-point phonons with their ground state (16 atoms, 36 k-points): 45 min on 16 vCPUs (AMD EPYC).", "pydefect, finite-size charge corrections, 7 runs: 2 to 3 s each on 4 vCPUs, summing to 17 s.", "Its runs, timed or not, include those on the perfect crystal, and the semilocal search for the defect's structures."]}}